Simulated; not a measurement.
{"film": "amorphous In–Ga oxide (In:Ga = 1:1)", "defect": "one added H", "method": "Plane-wave PAW DFT in VASP 6.6.1, with the potentials In_d, Ga_d_GW, Zn, O and H, at 450 eV, in a periodic amorphous cell of about 72 metal atoms, made self-consistent at the one k-point (¼, ¼, ¼). Each run begins with a rough one in PBEsol, which in a charged cell gives a BRMIX warning, as it starts from neutral atoms. Every run is a single point at a structure that r²SCAN relaxed in our DFT code, in a cell that a learned potential had quenched. A defect's structure is a minimum from a search about one site. It needn't be the lowest there, nor its charge the stable one. The cell has one defect for about 100 O, and a uniform background cancels any charge. Its O are matched to the perfect film's by the least movement, which also names any vacant site, and a distance from the defect is from the nearest of that site and its H. r²SCAN and LAK are meta-GGAs, and HSE06 is a screened hybrid. A quadrupole coupling, as NMR sees it, is C_Q = eQV_zz/h, where V_zz is the largest principal value in size of the electric field gradient at the nucleus, with the atoms at rest and no spin. η is that tensor's asymmetry, from 0 to 1, and near 1 the sign of C_Q means little. Q is 2.85783 for ²H, −25.58 for ¹⁷O, 772 for ¹¹⁵In, 107 for ⁷¹Ga and 122 for ⁶⁷Zn, in mb (Pyykkö, Mol. Phys. 116, 1328, 2018), the last good to 8%. The cores are frozen, so their polarisation is left out. The atoms described are any H, any hydroxyl's O, the nearest metal to any H on metal and, where electrons are trapped, the nearby metal or pair of metals whose spheres gain most s electrons in r²SCAN. Beside an H, those must also match the metals that hold the electrons in our DFT code. If that leaves no O or no metal, the most changed one is added, which is that within 4 Å whose 1s level the defect moves most, up or down. In, Ga and Zn count as bonded to O within 2.65, 2.35 and 2.5 Å, and to H within 2.45, 2.2 and 2.25, and H to O within 1.3.", "film's_making": "The film is modelled by 8 cubic, periodic and stoichiometric cells of 180 atoms, with no surface and no hydrogen of their own. A learned potential cooled each from a melt, at 10 K/ps from 1,900 to 700 K, at no pressure. r²SCAN relaxed the cells to zero pressure, though a cube keeps a shear stress of about 1 GPa, and aged them: it put a vacancy (neutral, and +2) or a proton at each O, or a hydride beside each metal atom, relaxed, undid that and relaxed again, and kept any form that was over 0.04 eV lower with no O–O or metal–metal bond. A wider search can still find lower ones. A sputtered or ALD film isn't made so, and its structure may differ.", "known_errors": "Against PySCF's r²SCAN with all electrons in 11 small molecules, the gradients at In, Ga and Zn were on average 10 to 12% too small with the usual potentials, and 2 to 4% with semicore ones, which free the next s and p shells. With either they were about 4% too small at O, and 3% too large at H. In four cells of amorphous InGaZnO₄, semicore potentials raised In's by 10%, Ga's by 9% and Zn's by 4%. No value here is corrected for that. In five defects' cells with the usual potentials, a cutoff of 600 eV or four k-points moved an element's in r²SCAN by under 1% on average. No larger cell was tried, and no second code has repeated a film.", "lab_check": "Against seven measured couplings of Zn, Ga and O in crystalline oxides and hydroxides, r²SCAN's median miss was 20%, which misses our bar of 15%, LAK's 20% and HSE06's 18%. r²SCAN's were 20 to 26% too small at three Ga, 43% at the one Zn, and up to 17% too large at three O. With semicore potentials, which we tried afterwards, its median miss was 18%. We found none at In or H, or in a film.", "series": "Quadrupole couplings: added H atoms in amorphous In–Ga oxide (In:Ga = 1:1)", "cell": {"name": "cell 6, site 79", "atoms_with_no_defect": "In36 Ga36 O108", "side_Å": 13.23, "film's_density_g/cm³": 6.02}, "charge": "+1", "hydrogen_is": "a hydroxyl", "atoms_within_4_Å_of_the_defect_or_described_below,_by_their_numbers_in_this_cell,_xyz_in_Å": "H 180: 0.00 0.00 0.00; O 169: -0.31 0.92 -0.20; O 151: 0.49 -1.43 0.52; Ga 46: -0.86 1.49 1.50; Ga 62: 2.18 -1.11 -0.14; O 79: 2.24 0.37 -1.48; In 35: -0.59 -2.47 -0.99; In 29: 0.52 1.86 -1.96; O 118: 2.86 0.21 1.05; O 93: -2.16 0.46 2.17; O 129: -3.07 -0.35 -0.62; O 117: 1.39 -2.16 -1.98; O 133: 0.49 1.70 2.78; Ga 67: -2.40 0.46 -2.21; O 112: -1.51 -1.45 -2.55; O 154: -0.95 1.14 -3.26; In 13: 0.41 -2.98 2.08; Ga 48: -3.46 -0.35 1.17; O 175: -1.11 3.26 1.36; In 34: 2.19 0.51 2.99; O 106: -1.22 -3.56 0.66; O 119: 1.67 -1.57 3.21; O 125: -2.68 2.34 -1.74; O 123: 0.02 3.77 -1.25", "about_this_form": ["The film doesn't go back once this defect is undone, so its changes include a lasting rearrangement."], "nuclei": [{"nucleus": "²H of atom 180", "is": "a hydroxyl's H", "neighbours_(and_how_many_O_each_metal_has)": "nearest O at 0.996 and 1.60 Å; its O has Ga at 1.87 Å (4 O), In at 2.16 Å (5 O)", "C_Q_MHz": {"r²SCAN": 0.199, "LAK": 0.197, "HSE06": 0.199}, "η": {"r²SCAN": 0.1, "LAK": 0.1, "HSE06": 0.1}}, {"nucleus": "¹⁷O of atom 169", "is": "a hydroxyl's O", "neighbours_(and_how_many_O_each_metal_has)": "Ga at 1.87 Å (4 O), In at 2.16 Å (5 O); H at 0.996 Å", "from_the_defect_Å": 1.0, "in_the_perfect_film": "Ga at 1.90 Å (4 O), In at 2.11 Å (5 O), In at 2.22 Å (6 O), Ga at 2.34 Å (6 O)", "moved_from_there_Å": 0.6, "in_the_perfect_film_in_r²SCAN": {"C_Q_MHz": 4.51, "η": 0.59}, "C_Q_MHz": {"r²SCAN": 6.23, "LAK": 6.03, "HSE06": 6.41}, "η": {"r²SCAN": 0.29, "LAK": 0.41, "HSE06": 0.27}}, {"nucleus": "¹¹⁵In of atom 35", "is": "the most changed metal within 4 Å", "neighbours": "O at 2.08, 2.08, 2.13, 2.19 and 2.23 Å; nearest metal Ga at 3.00 Å", "from_the_defect_Å": 2.73, "in_the_perfect_film": "O at 2.05, 2.09, 2.12, 2.22, 2.43 and 2.44 Å; nearest metal Ga at 3.00 Å", "moved_from_there_Å": 1.01, "in_the_perfect_film_in_r²SCAN": {"C_Q_MHz": 336, "η": 0.72}, "C_Q_MHz": {"r²SCAN": -218, "LAK": -216, "HSE06": -230}, "η": {"r²SCAN": 0.75, "LAK": 0.74, "HSE06": 0.74}}], "other_atoms_within_4_Å": {"columns": "the atom (and its neighbours), its distance from the defect in Å, C_Q in MHz in the perfect film in r²SCAN, the same here in r²SCAN, LAK and HSE06, and η here in r²SCAN", "rows": ["O 151 (In2Ga) 1.60 -2.17 2.90 2.74 3.02 0.46", "Ga 46 (4 O) 2.28 16.6 -19.4 -19.4 -20.2 0.31", "Ga 62 (5 O) 2.45 -13.2 17.6 17.7 18.2 0.91", "O 79 (In3Ga) 2.71 2.06 1.79 1.67 1.91 0.66", "In 29 (5 O) 2.75 -180 127 127 135 0.41", "O 118 (In2Ga) 3.05 4.35 5.50 5.08 5.76 0.41", "O 93 (Ga3) 3.10 5.17 5.13 4.75 5.34 0.58", "O 129 (InGa2, was In2Ga2) 3.15 -3.86 -5.11 -4.82 -5.29 0.61", "O 117 (In2Ga2) 3.25 -2.29 2.34 2.17 2.51 0.68", "O 133 (In3Ga, was In2Ga) 3.29 3.29 2.11 1.88 2.26 0.63", "Ga 67 (5 O, was 6 O) 3.30 17.6 -20.3 -20.4 -21.1 0.99", "O 112 (In2Ga2) 3.30 2.20 2.82 2.68 2.97 0.70", "O 154 (InGa2, was InGa3) 3.58 3.73 5.10 4.86 5.29 0.23", "In 13 (6 O, was 5 O) 3.65 -187 -291 -289 -307 0.19", "Ga 48 (4 O) 3.67 26.3 21.0 20.9 21.7 0.69", "O 175 (InGa2) 3.70 4.02 3.88 3.53 4.10 0.62", "In 34 (5 O) 3.74 -86 128 127 136 0.94", "O 106 (In4, was In3) 3.82 5.19 2.50 2.35 2.59 0.90", "O 119 (In3Ga) 3.94 1.44 1.29 1.17 1.38 0.26", "O 125 (InGa2) 3.96 4.65 4.61 4.34 4.77 0.39", "O 123 (InGa2) 3.97 5.07 5.42 5.04 5.64 0.37"]}, "run_times": ["r²SCAN ground state, with core levels and field gradients, in VASP, 2 runs (180 to 181 atoms): 664 to 932 s each on 16 vCPUs (AMD EPYC).", "LAK ground state, with core levels and field gradients, in VASP (181 atoms): 619 s on 16 vCPUs (Intel Xeon).", "HSE06 ground state, with core levels and field gradients, in VASP (181 atoms): 2,344 s on 16 vCPUs (AMD EPYC)."]}